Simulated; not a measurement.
{"formula": "Mn6Fe2Co", "space_group": "P2_1/m", "property": "altermagnetism and spin splitting", "method": {"name": "r²SCAN", "program": "dft", "known_error": "Its classing of a given order agreed with a second analysis for all 137 antiferromagnets in our tests, so it is as sure as the calculated order and structure."}, "notes": ["The remaining notes are on the crystal's structure and ground state.", "r²SCAN puts the magnetic metals Cr, Fe and Co too low in energy beside many of their compounds, so one that has been made can seem unstable, most of all where that element is among its competing phases.", "r²SCAN can give a metal moments that are too large, or that the real one lacks, and can choose the wrong order.", "r²SCAN's large moments on Mn made several metals' volumes over 5% too large in our tests."], "caution": "The crystal's structure or ground state is in some doubt; see the notes after the results.", "values": {"is_altermagnet": false, "largest_spin_moment_within_a_sphere_μB": 3.57}, "structure": {"cell": {"a": 8.142, "b": 3.723, "c": 7.962, "beta": 103.99}, "sites": [["Mn", "2e", 0.0881, 0.25, 0.2688], ["Mn", "2e", 0.0916, 0.25, 0.6096], ["Mn", "2e", 0.0822, 0.25, 0.9458], ["Mn", "2e", 0.2539, -0.25, 0.5003], ["Mn", "2e", 0.413, 0.25, 0.3848], ["Mn", "2e", 0.5949, -0.25, -0.0566], ["Fe", "2e", 0.4223, 0.25, 0.7291], ["Fe", "2e", 0.7456, 0.25, 0.1667], ["Co", "2e", 0.7509, 0.25, 0.8253]], "relaxed_in": "r²SCAN", "starting_structure": "a calculated one from the Alexandria database"}, "ground_state": {"method": "r²SCAN", "program": "dft", "energy_above_hull_meV_per_atom": 132, "magnetic_order": "antiferromagnetic"}, "notes_on_the_results": {"notes": ["In the calculated order, spins are parallel out to 2.49 Å, and opposed in all of the Mn2–Mn4 pairs at 2.55 Å and in none of the Co–Mn6 pairs at 2.56 Å. An element's sites are numbered as they come in the structure. The real crystal's pattern can be another.", "It isn't an altermagnet, since an inversion takes one spin's atoms to the other's, which makes the two spins' bands the same at every k-point. None of the orders that were searched is one.", "The remaining notes are on the crystal's structure and ground state.", "The crystal's relaxation moved far from the starting structure."]}}